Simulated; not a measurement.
{"formula": "BaTeS3", "space_group": "Pnma", "property": "point defect", "of": {"defect": "interstitial S"}, "method": {"name": "r²SCAN+rVV10 supercell at one k-point, searched from several starting structures in PBEsol, corrected for its size, and set against HSE06's band edges", "program": "VASP 6.6.1, with our DFT code for the band edges and the permittivity, and pydefect 0.10.1 for the correction"}, "notes": ["Charges from +4 to −2 were calculated, in a supercell of 60 atoms whose images lie 10.2 Å apart. There, at one mean-value k-point, away from Γ, VASP relaxed 23 defect structures with PBEsol, and then, with r²SCAN+rVV10, the best at each charge that the defect held. A relaxation stops, often at its first step in the second functional, once it is predicted to gain under 4 meV more in the first or 8 meV in the second, and that gain is counted. One that runs out of steps may have up to 50 meV left. The size correction (after Kumagai and Oba) uses a static permittivity of 11.0 to 17.4 by axis.", "The remaining notes are on the crystal's structure and ground state.", "The gap in r²SCAN+rVV10 is typically 20 to 30% too narrow, by our tests."], "caution": "Some of these results are doubtful; see the notes after them.", "structure": {"cell": {"a": 7.435, "b": 6.912, "c": 10.981}, "sites": [["Ba", "4c", 0.245, 0.25, 0.0869], ["Te", "4c", 0.4767, 0.25, 0.7552], ["S", "4c", 0.1309, 0.25, 0.5556], ["S", "8d", 0.1232, 0.514, 0.8416]], "relaxed_in": "r²SCAN+rVV10", "starting_structure": "a calculated one from the Materials Project"}, "values": {"host_band_gap_eV": 2.68, "stable_charges": [2, 0, -1, -2], "further_charges_may_be_stable": true, "transition_levels": [{"charges": "+2/0", "above_valence_band_eV": 0.67, "below_conduction_band_eV": 2.01}, {"charges": "0/-1", "above_valence_band_eV": 2.0, "below_conduction_band_eV": 0.68}, {"charges": "-1/-2", "above_valence_band_eV": 2.07, "below_conduction_band_eV": 0.61}], "formation_energy_with_fermi_level_at_valence_band_top_eV": {"+2": -0.46, "+1": 0.37, "0": 0.89, "-1": 2.89, "-2": 4.96}, "formation_energy_with_fermi_level_in_mid_gap_eV": 0.89, "growth_for_these_energies": {"favours_the_defect": "most", "chemical_potentials_from_elements_at_0_K_eV": {"S": 0.0}, "in_equilibrium_with": ["elemental S"]}, "opposite_growth": {"chemical_potentials_from_elements_at_0_K_eV": {"S": -0.28}, "in_equilibrium_with": ["elemental Te", "solid BaS from the Materials Project"], "adds_to_formation_energy_eV": 0.27}, "unpaired_electrons": {"+2": 0, "0": 0, "-1": 1, "-2": 0}, "capture_of_a_carrier": {"charge_before": 2, "captures": "electron", "zero_phonon_line_eV": 1.86, "relaxation_energy_eV": 1.16, "mean_phonon_energy_meV": 14, "huang_rhys_factor": 83.5, "classical_barrier_to_nonradiative_capture_eV": 0.11, "emission_peak_if_radiative_eV": 0.7, "emission_width_at_300_K_eV": 0.58}}, "ground_state": {"method": "r²SCAN+rVV10", "program": "our DFT code", "energy_above_hull_meV_per_atom": 0, "magnetic_order": "none"}, "notes_on_the_results": {"notes": ["Aligned by the mean electrostatic potential, HSE06's valence-band top lies 0.33 eV below r²SCAN+rVV10's, and its conduction-band bottom 0.25 eV above r²SCAN+rVV10's, whose gap is 2.11 eV with the supercell's settings. These values leave out spin–orbit coupling, which narrows the ground state's gap by 0.03 eV. Unless it is said below, a deep level stays put while those edges move, so its depth changes by that edge's shift.", "The level (+2/0) takes more than one electron at once (negative U), and there the charge +1 lies 0.15 eV higher.", "At a charge of −2, it has 1 Te at 2.47 Å, 2 S at 2.78 to 2.98 Å and 2 Ba at 2.99 to 3.05 Å, and one S atom has moved 0.8 Å away from it. At a charge of −1, with one unpaired electron and 72% of the atoms' spin on one Te and one S, it has 1 S at 2.06 Å, and one S atom has moved 0.9 Å off its site. At a charge of 0, it has 1 S at 2.02 Å. At a charge of +2, it has 2 S at 2.05 Å. At a charge of +4, it has 2 S at 2.05 to 2.10 Å, and one S atom has moved 1.4 Å off its site.", "At a charge of +2 the defect can capture an electron from the conduction-band bottom, which frees 1.86 eV. The atoms then move, by 9.4 amu^½ Å in mass-weighted distance, and give 1.16 eV to phonons, so the emission peaks at 0.70 eV. Of that relaxation, 0.08 eV is the correction for the cell's size, mostly for the ions' polarisation beyond it. The motion and its forces are only those within the cell. By the forces that set off that motion, the phonons' mean energy is 14 meV, and so the Huang–Rhys factor is 83. That makes the band 0.30 eV wide at half its height in the cold, and 0.58 eV at 300 K. The two states' parabolas cross 0.11 eV up, which is the classical barrier to capture without light. Any error in HSE06's gap passes into these energies. This capture is at the level (+2/+1), 0.82 eV above the valence-band top and 1.86 eV below the conduction-band bottom. That isn't among the levels above, since the state at a charge of +1 misses being stable by 0.15 eV where it comes nearest. In that state, with one unpaired electron and 35% of the atoms' spin on one S, it has 1 S at 2.01 Å, and one S atom has moved 0.8 Å away from it. Stiff modes rule the phonons' mean energy, so the Huang–Rhys factor is a lower bound. The electron is taken from its band's edge, though by this method it first traps itself in this crystal, by 0.16 eV, which would lower the zero-phonon line by as much. In our tests in GaN, this method's emission peaks were 0.15 to 0.9 eV too low.", "The search stops at a charge of +4, though the defect has more electrons to lose. So a level may be missing, and the formation energy too high where the Fermi level is low.", "At a charge of +4, but for the move of the valence-band top to HSE06's, holes are bound hardly more deeply than in the perfect crystal, if at all, and may lie on the host. So that charge isn't counted. Whether a charge more positive than +2 is stable isn't known, since that turns on an energy that this method can't give.", "These numbers aren't settled, and are only for information. With the Fermi level at the valence-band top, the formation energy came out at −0.79 eV at a charge of +4 and −0.50 eV at +3. Counted from the valence-band top, the runs put the level (+4/+2) at 0.17 eV.", "With the Fermi level less than 0.23 eV above the valence-band top, or less than 0.20 eV below the conduction-band bottom, its energy is below zero, so it would form until it had pushed the Fermi level back.", "The charge −1 is stable by only 0.03 eV, which is within this method's error, so it may not be stable at all. Each charge's spin was chosen at a k-point that splits degenerate levels, and in PBEsol unless another came close there, so a higher one may be the true one. Only its likeliest places were calculated, so a lower one may have been missed. Only the nearest neighbours are listed, so longer bonds may be left out. HSE06 often makes so wide a gap too narrow, by a few tenths of an eV or, in the widest, by over 2 eV, so levels may lie further from one edge or both than is given, and one just inside the true gap may be missed. The edges' error also passes into the formation energies of charged states, and of those with a shallow or localised carrier."], "on_the_method": {"known_error": "This sort of defect wasn't checked systematically, but donors' levels deeper than 0.1 eV were 0.4 eV from measured ones on average, and anion vacancies' 0.6 eV; formation energies were 0.5 eV off for Schottky and Frenkel pairs, nearly all in halides, and a like calculation of neutral oxygen vacancies was 0.8 eV off."}}, "run_times": {"this_property": ["Our DFT code, r²SCAN single point, 2 runs (20 atoms): 11 s (24 k-points) and 19 s (72 k-points) on 4 vCPUs (AMD EPYC).", "Our DFT code, r²SCAN single point with band energies, 2 runs (20 atoms, 24 k-points): 7 s (bands at 16 k-points) and 10 s (bands at 44 k-points) on 16 vCPUs (AMD EPYC).", "Our DFT code, r²SCAN single point with band energies (20 atoms, 24 k-points, bands at 14 k-points): 16 s on 4 vCPUs (AMD EPYC).", "Our DFT code, HSE06 single point with band energies (20 atoms, 24 k-points, bands at 3 k-points): 2.4 min on 32 vCPUs (AMD EPYC).", "Our DFT code, r²SCAN single point with band energies (20 atoms, 54 k-points, bands at 4 k-points): 27 s on 4 vCPUs (AMD EPYC).", "Our DFT code, r²SCAN DFPT Γ-point phonons, permittivity and Born charges with their ground state (20 atoms, 36 k-points, 75-point k-mesh for the density and further k-points of its own for the field's response): 2.1 min on 16 vCPUs (AMD EPYC).", "Our DFT code, r²SCAN DFPT Γ-point phonons with their ground state (20 atoms, 96 k-points): 2.2 min on 16 vCPUs (AMD EPYC).", "pydefect, finite-size charge corrections, 33 runs: 2 to 4 s each on 4 vCPUs, summing to 77 s.", "Its runs, timed or not, include those on the perfect crystal, and any on an element, but not those behind its hull of competing phases."]}}